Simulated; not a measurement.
{"formula": "K5V3F14", "space_group": "Cccm", "property": "magnetic ground state among collinear orders", "method": {"name": "r²SCAN+U (U = 1 eV on V)", "program": "dft", "known_error": "On oxides and halides with a U in our tests, it told rightly whether a magnet has a net moment or is an antiferromagnet in 158 of 184, missed measured ordered moments by 0.3 μB on average, and gave an order to 10 of 11 that really have none. Its competing phases and elements may have used any of our builds. Put on one zero, their energies agreed within 0.13 meV per atom in nine of ten, but about one magnetic run in fifty ended in another state."}, "notes": ["The moments are spins alone, and a site's is that within a sphere whose radius is about 0.4 of its atom's shortest bond.", "A label such as V3 counts that element's sites, in the structure's order.", "The crystal's structure is within 0.1 Å of space group P4/mnc.", "In our tests on five chlorides and bromides, the gap in r²SCAN with a U was up to 1.5 eV too narrow. We have tested no fluoride, whose gap may be several eV too narrow.", "With a U, an order of the d orbitals can distort a crystal far more than it really does."], "caution": "Some of these results are doubtful; see the notes after them.", "structure": {"cell": {"a": 10.7, "b": 10.734, "c": 11.714}, "sites": [["K", "4e", 0.25, 0.25, 0], ["K", "8g", 0.2117, 0, 0.25], ["K", "8h", 0, 0.2869, 0.25], ["V", "4c", 0, 0, 0], ["V", "4d", 0, 0.5, 0], ["V", "4f", 0.25, 0.75, 0], ["F", "8k", 0.25, 0.25, 0.3354], ["F", "8l", 0.0882, 0.6675, 0], ["F", "8l", 0.1682, 0.9168, 0], ["F", "16m", 0.0622, 0.1117, 0.1142], ["F", "16m", 0.1103, 0.4363, 0.114]], "relaxed_in": "r²SCAN+U (U = 1 eV on V)", "starting_structure": "a calculated one from the Materials Project"}, "values": {"magnetic_order": "antiferromagnetic", "kind_of_order_is_decided_in_this_method": false, "net_moment_μB_per_formula_unit": 0.0, "site_moments_μB": {"V3": [1.55, -1.55], "V2": [1.52, -1.52], "V1": [1.52, -1.52]}, "list_of_orders": [{"order": "the ground state's order (spins opposed in all of the V1–V3 pairs at 3.79 Å, none of the V2–V3 pairs at 3.79 Å and all of the V2–V2 pairs at 5.86 Å)", "energy_meV_per_magnetic_atom": -3.5}, {"order": "spins opposed in all of the V1–V3 pairs at 3.79 Å, none of the V2–V3 pairs at 3.79 Å and half of the V2–V2 pairs at 5.86 Å", "energy_meV_per_magnetic_atom": -3.5}, {"order": "spins opposed in all of the V1–V3 pairs at 3.79 Å, none of the V2–V3 pairs at 3.79 Å and none of the V2–V2 pairs at 5.86 Å", "energy_meV_per_magnetic_atom": -3.5}, {"order": "spins opposed in all of the V1–V3 pairs at 3.79 Å, all of the V2–V3 pairs at 3.79 Å and none of the V2–V2 pairs at 5.86 Å", "energy_meV_per_magnetic_atom": -0.1}, {"order": "parallel spins", "energy_meV_per_magnetic_atom": 0}]}, "measured": ["Measured on K5V3F14 (phase not stated): saturation moment per atom 0.0977 μB (extrapolated to 0 K)."], "ground_state": {"method": "r²SCAN+U", "program": "dft", "energy_above_hull_meV_per_atom": 0}, "notes_on_the_results": {"notes": ["By their coarse meshes of k-points, the list's energies can be several meV off.", "The crystal's relaxation began in space group P4/mnc with 44 atoms in the primitive cell, and didn't keep that symmetry.", "The magnetic order is undecided, since the lowest states are too close to rank with confidence. One of them has a net moment of 2.0 μB per formula unit, and the values are for another. Spins are opposed in all of the V1–V3 pairs at 3.79 Å and in none of the V2–V3 pairs at 3.79 Å. The pairs that F bridges at over 140° are V–F–V at 3.79 Å (142 to 145°), half opposed.", "This is the lowest state found from 31 collinear starts. The list's distances and energies, per V, are from rougher runs with fewer k-points, on the structure relaxed from parallel spins. With the full k-points, and relaxed only where that promised a gain, this state lies 3.5 meV per V below parallel spins. Relaxing this order promised next to no gain, so its structure is the one to which the parallel start relaxed. The list leaves out further states, from −1.8 up.", "The electrons with a U may settle in several states, and this is the lowest that a search found in this cell. The orbitals with a U have less symmetry than the starting structure, and the atoms were free to follow. A run that starts from free atoms' orbitals, with high parallel spins, ends instead in a metal. That lies 19 meV per atom above the lowest state that a search of the orbitals finds, with both on a starting guess that a learned potential had relaxed and DFT hadn't."]}}